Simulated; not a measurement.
{"subject": "A step of wet etching: the Si–N bond of Si(OH)₃–N(SiH₃)₂, attacked in water by HF with H₃O⁺, with 3 further water molecules", "context": "The cluster is a free molecule that stands for one site of silicon nitride, with no lattice to hold it. The etchant is met in acidified HF. Clusters and etchants are crossed systematically, so this needn't be a workable etch, and one step's rate isn't a film's etch rate.", "cluster_smiles": "O[Si:1](O)(O)[N:2]([SiH3])[SiH3]", "etchant_smiles": "[FH:3].[OH3+]", "numbered_atoms": "1 is the centre, 2 leaves it, and 3 or an atom like it attacks. Protons on N, O, S and halogens are free to move, so the names are of the starting forms.", "total_charge": 1, "method": {"search": "A learned potential (OrbMol-v2), with a correction for the solvent that we fitted to DFT, searched at random for the complexes, intermediates and saddles, with protons passing directly or by way of the other molecules. It kept only paths on which the named etchant breaks the named bond, though a water may bind the centre too, and which leave the cluster's other bonds whole. So an attack by another of the molecules, on another bond or on a capping group may be faster. Most of that search ran on a quicker network that we taught to copy the potential, which then refined the lowest. All structures are closed shells, so no path by way of radicals, or of the solid's own electrons and holes, was searched.", "structures_and_vibrations": "B3LYP-D4 in PySCF, in a C-PCM continuum of water with SMD's radii (but at least 2 Å for metals), then converged the lowest candidates, followed each saddle downhill to both its ends by relaxations in short steps, and gave the vibrations, by differences of its forces. Its basis is def2-SVP on H to F, and def2-TZVP on heavier atoms without the main groups' f functions, with diffuse functions on N, chalcogens and halogens. Every structure, vibration and energy here is from DFT or beyond. ", "energies": "Final energies are single points by PySCF, in the def2-TZVPD basis with density fitting, in SMD's continuum of water at 25 °C, with SMD18's radii for Br and I and at least 2 Å for each metal. Elements past Kr have def2's scalar-relativistic core potentials, and there is no other relativity, no spin–orbit coupling and no counterpoise correction. The second continuum is C-PCM, with 1.2 times the van der Waals radii (1.32 Å for H, and at least 2.4 Å for metals) and no surface tensions. The values in a vacuum are on the same structures. There most ions with two or more negative charges don't bind their last electrons, which only the basis holds in. CCSD(T) is a composite estimate of its basis limit in a vacuum, with ωB97M-V's solvation energy added: Hartree–Fock in quadruple zeta, MP2's correlation extrapolated from triple and quadruple zeta (both by PySCF), and Psi4's DLPNO-CCSD(T) less its local MP2 in triple zeta, with its normal cut-offs, but for a tight one on pairs and looser ones on triples. The bases are jun-cc-pV(n+d)Z for H, B to F and Al to Cl, cc-pwCVnZ for the d block, and aug-cc-pwCVnZ less its highest diffuse shell for the heavier p block, with core potentials from Cu on. The d block's outer cores and the heavier p block's d shells are correlated, and other cores are frozen. On 14 small reactions of ours, the local approximation was 0.014 eV (0.6% of their mean size) from canonical CCSD(T) on average, and at most 0.04 eV (3%), and bound every complex a little too weakly.", "charges_and_bond_orders": "Charges, Wiberg's bond orders (both in intrinsic atomic orbitals) and frontier levels are ωB97M-V's in SMD. Atoms are numbered by their lines in that point's own structure, and angles are in degrees.", "free_energies": "A free energy adds to each method's energy the zero-point and thermal terms of a rigid rotor and harmonic oscillator, with Grimme's free-rotor entropy for soft modes, at 1 mol/L. Each state is the lowest arrangement that was found for it, with no symmetry number or entropy of conformers, so values are for one bond. Changes of conformer and of hydrogen bonds, the moves of protons away from an intermediate's centre or within the reactants' and products' complexes, and a metal's uptake of water are all taken to be fast.", "barriers_and_rates": "The barrier is the largest rise in free energy along the path, from the separate reactants, their complex, or any intermediate that is reached before that rise's top. B3LYP-D4, with estimated thermal terms, judges which minima off the path are so reached. But where such a minimum seemed deep enough to raise the barrier, and its way in lay within about 30 kJ/mol of that top, ωB97M-V at 25 °C settles it for all methods. Every method's barrier is along the path that is lowest by ωB97M-V, which needn't be its own lowest. Rates are Eyring's, with no tunnelling or recrossing. The continuum is that of pure water at 25 °C at every temperature, which is a rough stand-in for a hot or concentrated bath, and its own entropy is counted in the energy. Bringing molecules together costs a gas's entropy here, so a barrier from the separate reactants probably grows too fast with temperature, by roughly 15 kJ/mol in 100 K, and these rates give no reliable activation energy."}, "known_errors": "These calculations missed their check against measurements, in every method. On 31 measured rates of molecules in water, ωB97M-V's barriers are 13 kJ/mol (17%) off on average, which is over a hundredfold in rate. It orders 49 of 53 clearly different pairs of molecules' rates rightly, but its differences are about as far off as the measured ones are large. Against 19 etch rates of Si, Ge and their compounds, each taken as one site's barrier, it's 27 kJ/mol (30%) off, and orders only 16 of 21 clear pairs rightly, so it doesn't predict selectivities. Its 22 activation energies are 30 kJ/mol (51%) too low on average. No molecule tested an oxidation, fluoride's attack on Si, or any bond of Si or Ge but Si–O, and nothing tested HfO₂, ZrO₂, a low-k film or any III–V compound but AlN. For Si–N bonds, ωB97M-V's barriers are 38 kJ/mol (40%) too low on average against six etch rates of silicon nitride, and they wrongly make it faster than silica in dilute HF. In our own tests, three new searches in place of the one, with an earlier and less thorough way of following them up, moved 102 barriers by 4 kJ/mol (6%) on average, 13 of them by over 10, and by at most 26. Converging and vibrating the structures again in a triple-zeta basis on every atom moved 21 smaller cases' barriers by 1.2 kJ/mol (1.4%) on average, and by at most 4. The forces leave out the grid's response. Adding it, on a finer grid, moved 34 structures' free energies by 0.3 kJ/mol on average (0.4% of a typical barrier), and by at most 3.", "separate_reactants": {"about": "The zero of every level is the cluster alone at 1 mol/L, and the etchant together with its waters at 1 mol/L, each in the continuum. That leaves out the coming together of HF and H₃O⁺ from a dilute bath, whose free energy is +21 kJ/mol by ωB97M-V at 1 mol/L, from three waters round each.", "cluster": {"centre": "Si2", "centre's_charge": 1.9, "centre's_neighbours": [{"atoms": "Si2–N5", "group": "N(Si)(Si), which leaves", "length_ang": 1.715, "bond_order": 0.74, "charge": -1.35, "hydrogen_bonds_accepted": 0}, {"atoms": "Si2–O1", "group": "OH", "length_ang": 1.641, "bond_order": 0.75, "charge": -0.9, "hydrogen_bonds_accepted": 0, "angle_from_the_leaving_atom": 103}, {"atoms": "Si2–O3", "group": "OH", "length_ang": 1.64, "bond_order": 0.75, "charge": -0.91, "hydrogen_bonds_accepted": 0, "angle_from_the_leaving_atom": 114}, {"atoms": "Si2–O4", "group": "OH", "length_ang": 1.64, "bond_order": 0.75, "charge": -0.91, "hydrogen_bonds_accepted": 0, "angle_from_the_leaving_atom": 114}], "highest_filled_eV": -9.952, "lowest_empty_eV": 0.668}, "etchant_with_its_waters": {"molecules": "HF + H₃O⁺ + 3 H₂O", "highest_filled_eV": -12.274, "imaginary_modes_counted_as_real_per_cm": ["30i"]}}, "mechanism": "associative: the centre takes a new group, and the bond breaks afterwards", "lowest_path_found": [{"point": "the reactants' complex", "molecules": "Si₃H₉NO₃ + HF + H₃O⁺ + 3 H₂O", "free_energy_at_25_C_kJ_per_mol": {"ωB97M-V": 18.4, "PBE0-D3(BJ)": 13.2, "r²SCAN-D4": 16.7, "LC-ωPBE-D3(BJ)": 18.0, "CCSD(T)": 19.4, "ωB97M-V in C-PCM": 17.7}, "energy_without_thermal_terms_by_ωB97M-V_kJ_per_mol": -43.6, "centre": "Si2", "centre's_charge": 1.9, "centre's_neighbours": [{"atoms": "Si2–N5", "group": "N(Si)(Si), which leaves", "length_ang": 1.71, "bond_order": 0.76, "charge": -1.35, "hydrogen_bonds_accepted": 0}, {"atoms": "Si2–O1", "group": "OH", "length_ang": 1.646, "bond_order": 0.72, "charge": -0.87, "hydrogen_bonds_accepted": 1, "angle_from_the_leaving_atom": 112}, {"atoms": "Si2–O3", "group": "OH", "length_ang": 1.647, "bond_order": 0.73, "charge": -0.87, "hydrogen_bonds_accepted": 1, "angle_from_the_leaving_atom": 114}, {"atoms": "Si2–O4", "group": "OH", "length_ang": 1.634, "bond_order": 0.77, "charge": -0.89, "hydrogen_bonds_accepted": 0, "angle_from_the_leaving_atom": 104}]}, {"point": "saddle 1", "what": "Between the two ends of its descents, Si2–F8 forms, H30 moves from O12 to O11 and H31 moves from F8 to O12.", "unstable_mode_per_cm": "194i", "that_mode_mostly_changes": ["Si2–F8", "F8–H31", "O12–H31"], "free_energy_at_25_C_kJ_per_mol": {"ωB97M-V": 53.2, "PBE0-D3(BJ)": 60.2, "r²SCAN-D4": 56.9, "LC-ωPBE-D3(BJ)": 57.3, "CCSD(T)": 59.2, "ωB97M-V in C-PCM": 46.1}, "energy_without_thermal_terms_by_ωB97M-V_kJ_per_mol": -14.0, "centre": "Si2", "centre's_charge": 1.88, "centre's_neighbours": [{"atoms": "Si2–N5", "group": "NH(Si)(Si), which leaves", "length_ang": 1.863, "bond_order": 0.51, "charge": -1.11, "hydrogen_bonds_accepted": 0}, {"atoms": "Si2–O1", "group": "OH", "length_ang": 1.627, "bond_order": 0.77, "charge": -0.89, "hydrogen_bonds_accepted": 0, "angle_from_the_leaving_atom": 96}, {"atoms": "Si2–O3", "group": "OH", "length_ang": 1.631, "bond_order": 0.78, "charge": -0.9, "hydrogen_bonds_accepted": 0, "angle_from_the_leaving_atom": 96}, {"atoms": "Si2–O4", "group": "OH", "length_ang": 1.622, "bond_order": 0.78, "charge": -0.91, "hydrogen_bonds_accepted": 0, "angle_from_the_leaving_atom": 102}, {"atoms": "Si2–F8", "group": "F", "length_ang": 2.333, "bond_order": 0.17, "charge": -0.59, "hydrogen_bonds_accepted": 1, "angle_from_the_leaving_atom": 173}], "other_changing_bonds": [{"atoms": "F8–H31", "length_ang": 1.157, "bond_order": 0.39}, {"atoms": "O12–H31", "length_ang": 1.19, "bond_order": 0.43}]}, {"point": "intermediate 1", "what": "an adduct", "molecules": "Si₃H₁₀NO₃F + H₃O⁺ + 3 H₂O", "free_energy_at_25_C_kJ_per_mol": {"ωB97M-V": 1.7, "PBE0-D3(BJ)": 8.6, "r²SCAN-D4": 7.8, "LC-ωPBE-D3(BJ)": 3.3, "CCSD(T)": 5.8, "ωB97M-V in C-PCM": 8.1}, "energy_without_thermal_terms_by_ωB97M-V_kJ_per_mol": -84.6, "centre": "Si2", "centre's_charge": 1.91, "centre's_neighbours": [{"atoms": "Si2–N5", "group": "NH(Si)(Si), which leaves", "length_ang": 2.011, "bond_order": 0.39, "charge": -1.09, "hydrogen_bonds_accepted": 0}, {"atoms": "Si2–O1", "group": "OH", "length_ang": 1.674, "bond_order": 0.67, "charge": -0.87, "hydrogen_bonds_accepted": 1, "angle_from_the_leaving_atom": 86}, {"atoms": "Si2–O3", "group": "OH", "length_ang": 1.66, "bond_order": 0.71, "charge": -0.9, "hydrogen_bonds_accepted": 0, "angle_from_the_leaving_atom": 85}, {"atoms": "Si2–O4", "group": "OH", "length_ang": 1.67, "bond_order": 0.69, "charge": -0.87, "hydrogen_bonds_accepted": 1, "angle_from_the_leaving_atom": 87}, {"atoms": "Si2–F8", "group": "F", "length_ang": 1.694, "bond_order": 0.53, "charge": -0.63, "hydrogen_bonds_accepted": 0, "angle_from_the_leaving_atom": 179}]}, {"point": "saddle 2", "what": "Between the two ends of its descents, Si2–N5 breaks.", "unstable_mode_per_cm": "178i", "that_mode_mostly_changes": ["Si2–N5"], "free_energy_at_25_C_kJ_per_mol": {"ωB97M-V": 12.4, "PBE0-D3(BJ)": 21.5, "r²SCAN-D4": 16.2, "LC-ωPBE-D3(BJ)": 22.1, "CCSD(T)": 14.6, "ωB97M-V in C-PCM": 12.8}, "energy_without_thermal_terms_by_ωB97M-V_kJ_per_mol": -67.0, "centre": "Si2", "centre's_charge": 1.95, "centre's_neighbours": [{"atoms": "Si2–N5", "group": "NH(Si)(Si), which leaves", "length_ang": 2.426, "bond_order": 0.2, "charge": -1.14, "hydrogen_bonds_accepted": 0}, {"atoms": "Si2–O1", "group": "OH", "length_ang": 1.652, "bond_order": 0.72, "charge": -0.88, "hydrogen_bonds_accepted": 1, "angle_from_the_leaving_atom": 80}, {"atoms": "Si2–O3", "group": "OH", "length_ang": 1.639, "bond_order": 0.75, "charge": -0.89, "hydrogen_bonds_accepted": 0, "angle_from_the_leaving_atom": 80}, {"atoms": "Si2–O4", "group": "OH", "length_ang": 1.645, "bond_order": 0.72, "charge": -0.87, "hydrogen_bonds_accepted": 1, "angle_from_the_leaving_atom": 81}, {"atoms": "Si2–F8", "group": "F", "length_ang": 1.649, "bond_order": 0.58, "charge": -0.61, "hydrogen_bonds_accepted": 0, "angle_from_the_leaving_atom": 179}]}, {"point": "the products' complex", "molecules": "SiH₃O₃F + Si₂H₈N⁺ + 4 H₂O", "free_energy_at_25_C_kJ_per_mol": {"ωB97M-V": -32.9, "PBE0-D3(BJ)": -28.8, "r²SCAN-D4": -29.0, "LC-ωPBE-D3(BJ)": -25.2, "CCSD(T)": -39.6, "ωB97M-V in C-PCM": -47.5}, "energy_without_thermal_terms_by_ωB97M-V_kJ_per_mol": -98.0, "centre": "Si2", "centre's_charge": 2.0, "centre's_neighbours": [{"atoms": "Si2–N5", "group": "NH₂(Si)(Si), which leaves", "length_ang": 3.717, "bond_order": 0, "charge": -0.96, "hydrogen_bonds_accepted": 0}, {"atoms": "Si2–O1", "group": "OH", "length_ang": 1.612, "bond_order": 0.79, "charge": -0.92, "hydrogen_bonds_accepted": 0}, {"atoms": "Si2–O3", "group": "OH", "length_ang": 1.637, "bond_order": 0.72, "charge": -0.89, "hydrogen_bonds_accepted": 1}, {"atoms": "Si2–O4", "group": "OH", "length_ang": 1.609, "bond_order": 0.82, "charge": -0.94, "hydrogen_bonds_accepted": 0}, {"atoms": "Si2–F8", "group": "F", "length_ang": 1.611, "bond_order": 0.62, "charge": -0.59, "hydrogen_bonds_accepted": 0}]}], "barrier": {"at_25_C_kJ_per_mol": {"ωB97M-V": 53.2, "PBE0-D3(BJ)": 60.2, "r²SCAN-D4": 56.9, "LC-ωPBE-D3(BJ)": 57.3, "CCSD(T)": 59.2, "ωB97M-V in C-PCM": 46.1}, "range_over_the_methods_kJ_per_mol": 14.1, "that_range_as_percent_of_ωB97M-V's_barrier": 26, "by_ωB97M-V_it_runs": "from the separate reactants to saddle 1", "its_parts_by_ωB97M-V_kJ_per_mol": {"energy_in_a_vacuum": -105.1, "the_continuum": 91.1, "zero_point_energy": 10.5, "thermal_enthalpy": -0.1, "minus_T_times_entropy": 56.8}, "the_same_rise_by_the_structures'_B3LYP-D4_kJ_per_mol": 58.3}, "rates": [{"celsius": 25, "barrier_by_ωB97M-V_kJ_per_mol": 53.2, "log10_of_the_rate_per_second_with_1_mol_per_L_of_etchant_with_its_parts_together": {"ωB97M-V": 3.5, "PBE0-D3(BJ)": 2.3, "r²SCAN-D4": 2.8, "LC-ωPBE-D3(BJ)": 2.8, "CCSD(T)": 2.4, "ωB97M-V in C-PCM": 4.7}}, {"celsius": 80, "barrier_by_ωB97M-V_kJ_per_mol": 64.0, "log10_of_the_rate_per_second_with_1_mol_per_L_of_etchant_with_its_parts_together": {"ωB97M-V": 3.4, "PBE0-D3(BJ)": 2.4, "r²SCAN-D4": 2.9, "LC-ωPBE-D3(BJ)": 2.8, "CCSD(T)": 2.5, "ωB97M-V in C-PCM": 4.5}}], "other_minima": [{"point": "intermediate 2", "what": "an adduct", "molecules": "Si₃H₁₀NO₃F + H₃O⁺ + 3 H₂O", "free_energy_at_25_C_kJ_per_mol": {"ωB97M-V": 19.3, "PBE0-D3(BJ)": 26.7, "r²SCAN-D4": 23.5, "LC-ωPBE-D3(BJ)": 25.7, "CCSD(T)": 21.5, "ωB97M-V in C-PCM": 21.4}, "energy_without_thermal_terms_by_ωB97M-V_kJ_per_mol": -62.9, "centre": "Si2", "centre's_charge": 1.88, "centre's_neighbours": [{"atoms": "Si2–N5", "group": "N(Si)(Si), which leaves", "length_ang": 1.738, "bond_order": 0.72, "charge": -1.34, "hydrogen_bonds_accepted": 0}, {"atoms": "Si2–O1", "group": "OH", "length_ang": 1.66, "bond_order": 0.73, "charge": -0.91, "hydrogen_bonds_accepted": 0, "angle_from_the_leaving_atom": 121}, {"atoms": "Si2–O3", "group": "OH", "length_ang": 1.689, "bond_order": 0.66, "charge": -0.84, "hydrogen_bonds_accepted": 1, "angle_from_the_leaving_atom": 119}, {"atoms": "Si2–O4", "group": "OH₂", "length_ang": 1.901, "bond_order": 0.38, "charge": -0.69, "hydrogen_bonds_accepted": 0, "angle_from_the_leaving_atom": 89}, {"atoms": "Si2–F8", "group": "F", "length_ang": 1.707, "bond_order": 0.5, "charge": -0.63, "hydrogen_bonds_accepted": 0, "angle_from_the_leaving_atom": 94}]}], "ways_into_side_wells": [{"from": "the reactants' complex", "to": "intermediate 2", "point": "saddle 3", "what": "Between the two ends of its descents, Si2–F8 forms, H22 moves from F8 to O10 and H24 moves from O9 to O4.", "unstable_mode_per_cm": "162i", "that_mode_mostly_changes": ["Si2–F8", "F8–H22"], "free_energy_at_25_C_kJ_per_mol": {"ωB97M-V": 57.9, "PBE0-D3(BJ)": 62.6, "r²SCAN-D4": 56.0, "LC-ωPBE-D3(BJ)": 60.1, "CCSD(T)": 68.2, "ωB97M-V in C-PCM": 67.6}, "energy_without_thermal_terms_by_ωB97M-V_kJ_per_mol": -10.7, "centre": "Si2", "centre's_charge": 1.87, "centre's_neighbours": [{"atoms": "Si2–N5", "group": "N(Si)(Si), which leaves", "length_ang": 1.722, "bond_order": 0.73, "charge": -1.34, "hydrogen_bonds_accepted": 0}, {"atoms": "Si2–O1", "group": "OH", "length_ang": 1.647, "bond_order": 0.76, "charge": -0.9, "hydrogen_bonds_accepted": 0, "angle_from_the_leaving_atom": 121}, {"atoms": "Si2–O3", "group": "OH", "length_ang": 1.662, "bond_order": 0.71, "charge": -0.87, "hydrogen_bonds_accepted": 1, "angle_from_the_leaving_atom": 116}, {"atoms": "Si2–O4", "group": "OH", "length_ang": 1.709, "bond_order": 0.6, "charge": -0.84, "hydrogen_bonds_accepted": 1, "angle_from_the_leaving_atom": 98}, {"atoms": "Si2–F8", "group": "F", "length_ang": 2.199, "bond_order": 0.2, "charge": -0.61, "hydrogen_bonds_accepted": 1, "angle_from_the_leaving_atom": 85}], "other_changing_bonds": [{"atoms": "O4–H24", "length_ang": 1.479, "bond_order": 0.21}, {"atoms": "F8–H22", "length_ang": 1.29, "bond_order": 0.28}, {"atoms": "O9–H24", "length_ang": 1.045, "bond_order": 0.62}, {"atoms": "O10–H22", "length_ang": 1.091, "bond_order": 0.54}]}, {"from": "the reactants' complex", "to": "an adduct", "point": "saddle 4", "what": "Between the two ends of its descents, Si2–F8 forms and H22 moves from F8 to O10.", "unstable_mode_per_cm": "148i", "that_mode_mostly_changes": ["Si2–F8", "F8–H22"], "free_energy_at_25_C_kJ_per_mol": {"ωB97M-V": 66.3, "PBE0-D3(BJ)": 71.7, "r²SCAN-D4": 64.5, "LC-ωPBE-D3(BJ)": 72.6, "CCSD(T)": 74.3, "ωB97M-V in C-PCM": 77.3}, "energy_without_thermal_terms_by_ωB97M-V_kJ_per_mol": -14.8, "centre": "Si2", "centre's_charge": 1.85, "centre's_neighbours": [{"atoms": "Si2–N5", "group": "N(Si)(Si), which leaves", "length_ang": 1.726, "bond_order": 0.74, "charge": -1.33, "hydrogen_bonds_accepted": 0}, {"atoms": "Si2–O1", "group": "OH", "length_ang": 1.682, "bond_order": 0.67, "charge": -0.85, "hydrogen_bonds_accepted": 1, "angle_from_the_leaving_atom": 117}, {"atoms": "Si2–O3", "group": "OH", "length_ang": 1.699, "bond_order": 0.62, "charge": -0.88, "hydrogen_bonds_accepted": 1, "angle_from_the_leaving_atom": 102}, {"atoms": "Si2–O4", "group": "OH", "length_ang": 1.652, "bond_order": 0.75, "charge": -0.9, "hydrogen_bonds_accepted": 0, "angle_from_the_leaving_atom": 121}, {"atoms": "Si2–F8", "group": "F", "length_ang": 2.131, "bond_order": 0.23, "charge": -0.6, "hydrogen_bonds_accepted": 1, "angle_from_the_leaving_atom": 84}], "other_changing_bonds": [{"atoms": "F8–H22", "length_ang": 1.308, "bond_order": 0.27}, {"atoms": "O10–H22", "length_ang": 1.084, "bond_order": 0.55}]}, {"from": "an adduct", "to": "intermediate 2", "point": "saddle 5", "what": "Between the two ends of its descents, H31 moves from O12 to O3.", "unstable_mode_per_cm": "516i", "that_mode_mostly_changes": ["O3–H31", "O12–H31"], "free_energy_at_25_C_kJ_per_mol": {"ωB97M-V": 36.8, "PBE0-D3(BJ)": 38.7, "r²SCAN-D4": 32.4, "LC-ωPBE-D3(BJ)": 39.8, "CCSD(T)": 42.5, "ωB97M-V in C-PCM": 44.2}, "energy_without_thermal_terms_by_ωB97M-V_kJ_per_mol": -39.8, "centre": "Si2", "centre's_charge": 1.87, "centre's_neighbours": [{"atoms": "Si2–N5", "group": "N(Si)(Si), which leaves", "length_ang": 1.744, "bond_order": 0.72, "charge": -1.33, "hydrogen_bonds_accepted": 0}, {"atoms": "Si2–O1", "group": "OH", "length_ang": 1.699, "bond_order": 0.64, "charge": -0.82, "hydrogen_bonds_accepted": 1, "angle_from_the_leaving_atom": 120}, {"atoms": "Si2–O3", "group": "OH", "length_ang": 1.82, "bond_order": 0.47, "charge": -0.78, "hydrogen_bonds_accepted": 1, "angle_from_the_leaving_atom": 92}, {"atoms": "Si2–O4", "group": "OH", "length_ang": 1.683, "bond_order": 0.69, "charge": -0.88, "hydrogen_bonds_accepted": 1, "angle_from_the_leaving_atom": 121}, {"atoms": "Si2–F8", "group": "F", "length_ang": 1.723, "bond_order": 0.49, "charge": -0.63, "hydrogen_bonds_accepted": 0, "angle_from_the_leaving_atom": 93}], "other_changing_bonds": [{"atoms": "O3–H31", "length_ang": 1.231, "bond_order": 0.4}, {"atoms": "O12–H31", "length_ang": 1.187, "bond_order": 0.44}]}], "net_reaction": {"about": "That bond's reaction with the neutral reagent, between separate molecules in the continuum with no explicit water, each at 1 mol/L but for water, which is pure. Against eight measured equilibria, ωB97M-V's net reactions are 28 kJ/mol (109%) too favourable for the four in which HF replaces a borate's OH, and 6 (47%) off on average for the rest. Against the NBS tables (Wagman et al., J. Phys. Chem. Ref. Data 11, Suppl. 2, 1982), ωB97M-V in SMD hydrates a lone HF 14 kJ/mol (43%) too weakly, and a water 4 kJ/mol (16%) too strongly, which by itself makes the side with HF too high.", "smiles": "F + O[Si](O)(O)N([SiH3])[SiH3] >> O[Si](O)(O)F + [SiH3]N[SiH3]", "free_energy_at_25_C_kJ_per_mol": {"ωB97M-V": -73.8, "PBE0-D3(BJ)": -70.1, "r²SCAN-D4": -79.3, "LC-ωPBE-D3(BJ)": -67.3, "CCSD(T)": -74.5, "ωB97M-V in C-PCM": -73.9}, "energy_without_thermal_terms_by_ωB97M-V_kJ_per_mol": -60.0}, "other_saddles_or_held_points": {"about": "These are the structures' own B3LYP-D4 energies, with no thermal terms, above the reactants' complex. None is on the paths above.", "list": [{"between": ["intermediate 1", "an adduct"], "is_a_saddle": true, "energy_kJ_per_mol": 13.4, "changing_bonds_ang": ["O–H 1.16", "O–H 1.26"]}, {"between": ["intermediate 2", "intermediate 1"], "is_a_saddle": true, "energy_kJ_per_mol": 32.6, "changing_bonds_ang": ["O–H 1.05", "N–H 1.30", "O–H 1.46", "O–H 1.24"]}, {"between": ["intermediate 2", "an adduct"], "is_a_saddle": true, "energy_kJ_per_mol": 33.2, "changing_bonds_ang": ["N–H 1.28", "O–H 1.25"]}, {"between": ["an adduct", "a side reaction's product"], "is_a_saddle": true, "energy_kJ_per_mol": 35.1, "changing_bonds_ang": ["Si–O 1.97", "N–H 1.30", "O–H 1.24"]}]}, "starts_in_the_search": 8824, "series": ["Si–N(SiH₃)₂, with NH₂ or OH on the centre, in which what changes is the number of OH groups on the centre", "Si(OH)₃ bound to N, in which what changes is the group that leaves", "Si(OH)₃ bound to SiH₃ through a bridge, in which what changes is the bridge", "Si(OH)₃–N(SiH₃)₂ with each etchant"], "structures_ang": {"the separate cluster": ["O 1.370 1.654 0.759", "Si 0.498 1.068 -0.501", "O 1.405 0.837 -1.848", "O -0.605 2.141 -1.068", "N -0.192 -0.372 0.126", "Si 0.093 -0.876 1.779", "Si -1.209 -1.384 -0.876", "H 1.863 2.482 0.658", "H 2.133 0.199 -1.802", "H -1.312 2.427 -0.471", "H 1.529 -1.132 2.041", "H -0.408 0.120 2.756", "H -0.659 -2.144 1.958", "H -0.630 -2.744 -1.007", "H -2.565 -1.513 -0.288", "H -1.310 -0.761 -2.216"], "the reactants' complex": ["O -0.469 1.327 -0.555", "Si -0.046 0.259 -1.733", "O 1.493 0.736 -2.072", "O -1.027 0.346 -3.037", "N -0.167 -1.366 -1.216", "Si -1.329 -2.470 -1.927", "Si 0.848 -1.959 0.085", "F 0.880 1.142 3.268", "O -1.025 -0.263 3.104", "O -2.504 0.483 0.964", "O 1.204 2.448 1.083", "O 3.264 1.758 -0.207", "H -1.267 1.078 -0.012", "H 1.946 0.324 -2.824", "H -1.200 1.196 -3.467", "H -1.077 -2.688 -3.370", "H -1.166 -3.761 -1.211", "H -2.718 -1.986 -1.743", "H 1.589 -0.809 0.650", "H 0.019 -2.589 1.140", "H 1.814 -2.968 -0.415", "H 1.112 1.952 1.953", "H 0.016 0.521 3.202", "H -1.606 0.003 2.341", "H -1.576 -0.202 3.901", "H -3.195 1.134 1.168", "H -2.967 -0.259 0.540", "H 2.115 2.189 0.649", "H 0.510 2.054 0.452", "H 2.757 1.321 -0.931", "H 3.772 1.049 0.219"], "saddle 1": ["O 0.376 1.534 -2.255", "Si 0.147 0.483 -1.034", "O -1.003 -0.672 -1.110", "O 1.457 0.195 -0.123", "N -0.819 1.649 0.049", "Si -2.167 2.543 -0.808", "Si 0.249 2.769 1.031", "F 1.155 -0.929 -2.594", "O -1.744 -0.093 2.093", "O 0.740 -1.286 1.993", "O 0.833 -3.490 0.375", "O 2.310 -2.719 -1.609", "H 0.833 1.196 -3.041", "H -0.810 -1.429 -1.684", "H 1.318 -0.357 0.694", "H -1.567 3.782 -1.338", "H -2.698 1.672 -1.870", "H -3.178 2.831 0.228", "H -0.644 3.856 1.487", "H 1.296 3.283 0.132", "H 0.775 1.993 2.165", "H 1.179 -4.255 0.861", "H -2.038 0.344 2.909", "H -2.478 -0.676 1.838", "H 2.403 -3.452 -2.240", "H -0.157 -0.918 2.180", "H 1.232 -1.249 2.828", "H 0.791 -2.753 1.032", "H -1.277 1.028 0.766", "H 1.753 -3.063 -0.828", "H 1.731 -1.817 -2.127"], "intermediate 1": ["O 1.258 -0.440 -1.974", "Si -0.371 -0.090 -2.137", "O -1.476 -1.275 -2.494", "O -0.884 1.407 -1.603", "N -0.552 -0.724 -0.237", "Si 0.453 -2.197 0.115", "Si -2.278 -0.925 0.279", "F -0.212 0.416 -3.745", "O 0.571 -0.428 3.141", "O 1.311 1.665 1.802", "O 2.786 1.008 -0.180", "O -0.747 2.735 0.758", "H 1.772 -0.398 -2.795", "H -1.744 -1.330 -3.423", "H -0.860 2.267 -0.107", "H 0.413 -3.083 -1.061", "H -0.195 -2.876 1.261", "H 1.816 -1.780 0.480", "H -2.295 -0.696 1.742", "H -2.673 -2.315 -0.020", "H -3.134 0.059 -0.404", "H -0.156 0.035 0.334", "H -0.394 -0.471 3.244", "H -0.967 2.073 -2.302", "H 0.919 -0.426 4.048", "H 1.024 0.844 2.329", "H 1.906 1.366 1.015", "H 2.277 0.463 -0.827", "H 3.534 0.455 0.093", "H 0.460 2.103 1.408", "H -1.560 2.560 1.259"], "saddle 2": ["O 1.975 -0.268 -0.528", "Si 0.548 -0.493 -1.329", "O 0.268 -1.944 -2.039", "O -0.729 0.334 -0.701", "N 0.134 -1.860 0.632", "Si 1.089 -3.348 0.506", "Si -1.611 -2.045 0.893", "F 0.842 0.416 -2.673", "O -1.576 2.585 -1.898", "O 1.991 0.990 1.953", "O -0.562 3.919 0.318", "O -0.425 1.694 1.541", "H 2.673 0.173 -1.038", "H 0.369 -1.973 -3.003", "H -0.620 1.098 0.754", "H 1.394 -3.849 1.870", "H 2.357 -3.117 -0.212", "H 0.253 -4.346 -0.197", "H -2.284 -2.262 -0.404", "H -2.127 -0.847 1.584", "H -1.858 -3.235 1.749", "H 0.527 -1.250 1.359", "H -1.169 2.789 -2.756", "H -1.063 1.105 -1.237", "H -2.533 2.647 -2.051", "H 2.106 0.475 1.121", "H 2.103 0.351 2.675", "H -1.189 4.561 0.688", "H -0.975 3.589 -0.516", "H 0.548 1.464 1.800", "H -0.454 2.649 1.141"], "the products' complex": ["O 1.205 0.629 -1.168", "Si 2.041 1.356 0.003", "O 2.272 0.137 1.071", "O 1.411 2.706 0.611", "N 0.420 -1.951 0.501", "Si 0.527 -2.344 -1.284", "Si 0.593 -3.334 1.678", "F 3.489 1.807 -0.542", "O -2.359 1.502 -0.490", "O -1.030 2.686 1.583", "O -2.038 -0.828 0.920", "O -0.678 1.812 -2.653", "H 0.555 1.107 -1.745", "H 2.753 0.270 1.901", "H 0.482 2.712 0.996", "H -0.441 -1.499 -1.999", "H 0.138 -3.771 -1.359", "H 1.929 -2.162 -1.691", "H 1.826 -4.050 1.297", "H -0.612 -4.166 1.510", "H 0.684 -2.725 3.018", "H 1.128 -1.221 0.743", "H -3.268 1.758 -0.708", "H -1.833 1.625 -1.315", "H -0.520 -1.477 0.682", "H -1.591 2.333 0.849", "H -1.359 3.583 1.752", "H -2.149 -0.557 1.844", "H -2.168 -0.001 0.393", "H -0.895 1.333 -3.470", "H -0.514 2.729 -2.929"], "intermediate 2": ["O -2.339 -0.812 0.390", "Si -0.746 -1.042 0.798", "O 0.020 0.090 1.790", "O -0.397 0.137 -0.653", "N 0.224 -2.254 0.016", "Si 0.256 -2.443 -1.717", "Si 1.064 -3.423 1.003", "F -1.106 -2.023 2.147", "O -2.044 2.170 -1.090", "O 2.051 1.221 -1.023", "O -0.688 3.864 0.609", "O 1.188 2.284 1.235", "H -2.964 -1.279 0.963", "H 0.064 -0.158 2.726", "H -1.042 0.883 -0.829", "H 0.619 -3.854 -2.005", "H 1.260 -1.577 -2.385", "H -1.074 -2.177 -2.314", "H 0.217 -4.572 1.412", "H 1.619 -2.780 2.218", "H 2.196 -3.962 0.207", "H 0.704 1.418 1.510", "H -2.956 1.975 -0.817", "H -2.106 2.427 -2.024", "H 0.522 0.484 -0.804", "H 2.824 0.634 -0.991", "H 2.151 1.745 -1.834", "H -0.396 4.666 0.148", "H -1.226 3.357 -0.047", "H 0.448 2.970 0.978", "H 1.656 2.030 0.387"], "saddle 3": ["O -1.580 -1.543 -1.012", "Si -1.062 -0.360 0.009", "O -1.700 -0.330 1.544", "O -1.997 0.898 -0.672", "N 0.487 0.367 -0.182", "Si 1.755 0.208 1.005", "Si 0.790 1.357 -1.589", "F 0.057 -2.020 0.920", "O -2.196 3.119 0.499", "O 1.417 -3.418 -0.444", "O -1.951 2.105 2.767", "O 2.231 -1.957 -2.380", "H -1.263 -2.439 -0.827", "H -2.756 2.156 3.307", "H -2.832 0.647 -1.097", "H 2.685 -0.916 0.740", "H 1.204 0.088 2.373", "H 2.560 1.458 0.944", "H 0.118 0.796 -2.783", "H 2.255 1.369 -1.829", "H 0.349 2.764 -1.406", "H 0.810 -2.780 0.199", "H -1.432 3.683 0.279", "H -2.114 2.236 -0.053", "H -1.338 -1.012 2.131", "H 1.782 -2.848 -1.220", "H 2.180 -3.742 0.066", "H -1.891 1.166 2.453", "H -2.103 2.802 1.505", "H 2.968 -1.383 -2.116", "H 2.569 -2.471 -3.131"], "saddle 4": ["O -0.400 -0.903 0.929", "Si 0.744 -0.122 -0.025", "O 1.121 -1.463 -0.998", "O 0.211 0.771 -1.309", "N 2.262 0.223 0.719", "Si 2.397 0.954 2.299", "Si 3.718 -0.180 -0.158", "F 0.057 1.562 1.085", "O -2.452 -1.690 -0.474", "O -2.273 2.100 1.042", "O -1.033 -2.346 -2.462", "O -3.408 0.736 -0.890", "H -0.726 -0.399 1.690", "H 1.403 -2.256 -0.519", "H -0.054 1.676 -1.095", "H 1.338 0.473 3.214", "H 3.703 0.515 2.862", "H 2.416 2.437 2.281", "H 4.834 0.606 0.425", "H 4.069 -1.620 -0.063", "H 3.590 0.181 -1.590", "H -1.214 1.872 1.060", "H -2.891 -0.807 -0.685", "H -1.972 -2.019 -1.341", "H -1.690 -1.454 0.157", "H -2.389 3.053 0.878", "H -2.718 1.600 0.279", "H -0.171 -2.081 -2.048", "H -0.965 -3.300 -2.626", "H -4.377 0.818 -0.878", "H -3.131 1.064 -1.763"], "saddle 5": ["O 0.761 1.008 0.514", "Si 0.870 0.019 -0.864", "O -0.732 -0.657 -0.329", "O 0.143 0.528 -2.294", "N 1.646 -1.539 -0.750", "Si 3.086 -1.835 -1.690", "Si 1.097 -2.741 0.386", "F 2.339 0.804 -1.304", "O -1.996 2.288 -1.981", "O -0.213 0.514 2.748", "O -2.481 1.737 2.658", "O -2.614 0.798 0.091", "H 1.503 1.623 0.621", "H -1.101 -1.302 -0.954", "H 0.760 0.946 -2.914", "H 3.252 -3.306 -1.817", "H 4.325 -1.302 -1.070", "H 2.953 -1.276 -3.056", "H 2.205 -3.709 0.588", "H -0.087 -3.502 -0.088", "H 0.772 -2.142 1.704", "H -0.353 -0.447 2.836", "H -2.489 1.504 -0.614", "H -1.640 3.173 -1.810", "H -1.209 1.724 -2.173", "H -1.125 0.973 2.787", "H 0.197 0.696 1.788", "H -3.193 1.417 3.237", "H -2.411 2.692 2.828", "H -2.590 1.227 0.982", "H -1.675 0.086 -0.059"]}, "run_times": ["search by a learned potential (OrbMol-v2) plus a model of solvation (31 atoms): 1,099 s on 32 vCPUs (AMD EPYC).", "convergence of saddles, with the descents to their ends, by B3LYP-D4 in C-PCM water, in PySCF, 8 runs (31 atoms): 211 to 970 s each on 16 vCPUs (AMD EPYC, Intel Xeon).", "relaxation of the lowest candidates by B3LYP-D4 in C-PCM water, in PySCF, 5 runs (31 atoms): 428 to 804 s each on 16 vCPUs (AMD EPYC, Intel Xeon).", "vibrations by B3LYP-D4 in C-PCM water, in PySCF, 10 runs (31 atoms): 564 to 893 s each on 32 vCPUs (AMD EPYC, Intel Xeon).", "def2-TZVPD single points in PySCF, in four functionals in SMD water, and in ωB97M-V also in C-PCM and a vacuum, 11 runs (31 atoms): 627 to 787 s each on 8 vCPUs (AMD EPYC, Intel Xeon).", "search by a learned potential (OrbMol-v2) plus a model of solvation, 3 runs (15 to 16 atoms): 198 to 392 s each on 16 vCPUs (AMD EPYC, Intel Xeon).", "relaxation of the lowest candidates by B3LYP-D4 in C-PCM water, in PySCF, 9 runs (2 to 16 atoms): 12 to 279 s each on 4 vCPUs (AMD EPYC, Intel Xeon).", "vibrations by B3LYP-D4 in C-PCM water, in PySCF (16 atoms): 222 s on 16 vCPUs (Intel Xeon).", "vibrations by B3LYP-D4 in C-PCM water, in PySCF, 4 runs (2 to 15 atoms): 7 to 311 s each on 4 vCPUs (AMD EPYC).", "search by a learned potential (OrbMol-v2) plus a model of solvation, 3 runs (2 to 10 atoms): 11 to 142 s each on 4 vCPUs (AMD EPYC).", "def2-TZVPD single points in PySCF, in four functionals in SMD water, and in ωB97M-V also in C-PCM and a vacuum, 5 runs (2 to 16 atoms): 11 to 285 s each on 4 vCPUs (AMD EPYC)."]}